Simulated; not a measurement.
{"series": "Core levels after a step on bare TiN(100): InMe₃ loses one Me after another, the first as it arrives from the gas", "what_changes": "the number of ligands already lost", "about": "These values are gathered from the members' own records, and the series may have further members that aren't given here. A pair of members is compared in the methods that have both. The methods disagree on it if two put it in opposite orders, each by more than any stated margin, and it's otherwise too close to tell if one is within that margin. Signs are counted likewise. A percentage is null where the mean size is within the margin. Agreement between methods doesn't show that they're right.", "quantities": [{"quantity": "In 3d5/2 binding energy from the Fermi level, in eV", "methods_and_checks": ["Plane-wave PAW DFT in VASP 6.6.1, as the difference of total energies with and without a core hole, corrected on a surface for the hole's periodic images. Each functional takes the same structure, which r²SCAN+rVV10 in our DFT code relaxed, mostly from a learned potential's proposal. Each element's binding energies are tied to one measured line, so the functionals' agreement on their size shows little, and it's their changes between members that test them. The runs have a frozen core, and on our test molecules r²SCAN's 2p shifts of Al, Si, P and S were on average 6 to 7% larger than all-electron PySCF's, by up to 0.6 eV, and some metals' were off by as large a share or more. A small shift whose initial- and final-state parts nearly cancel can be off by a larger one. A member with unlike atoms of an element gives the sort that its note names. Unless the quantity names an element, that atom can be of another element from one member to the next, as the one that binds comes first. Outside metals each face has its own zero, its vacuum level, so a change of binding energy between faces includes that of their potentials, and spectra wouldn't show it as it stands. Members can differ in their site and coverage, and their own records have the known errors."], "members": [{"member": "0", "note": "3d5/2 of In in C2H6In, bonded to 2 C, and to N of the surface; its sort is unchecked against measurements", "r²SCAN": 443.96, "RPBE": 443.9, "PBEsol": 443.89}, {"member": "1", "note": "3d5/2 of In in CH3In, bonded to C, and to 2 Ti of the surface; its own record has a doubt; its sort is unchecked against measurements", "r²SCAN": 444.53, "RPBE": 444.49, "PBEsol": 444.47}], "agreement": {"margin": 0.1, "all methods": {"on_each_member's_sign": {"agree": 2, "disagree": 0}, "on_each_pair's_order": {"agree": 1, "disagree": 0}}, "RPBE against r²SCAN": {"on_each_member's_sign": {"agree": 2, "disagree": 0}, "on_each_pair's_order": {"agree": 1, "disagree": 0}, "mean_difference": -0.05, "mean_absolute_difference_as_percent_of_the_mean_size": 0.0, "mean_absolute_difference_in_changes_between_members_as_percent_of_their_mean_size": 3.5}, "PBEsol against r²SCAN": {"on_each_member's_sign": {"agree": 2, "disagree": 0}, "on_each_pair's_order": {"agree": 1, "disagree": 0}, "mean_difference": -0.065, "mean_absolute_difference_as_percent_of_the_mean_size": 0.0, "mean_absolute_difference_in_changes_between_members_as_percent_of_their_mean_size": 1.8}}}, {"quantity": "C 1s binding energy from the Fermi level, in eV", "methods_and_checks": ["Plane-wave PAW DFT in VASP 6.6.1, as the difference of total energies with and without a core hole, corrected on a surface for the hole's periodic images. Each functional takes the same structure, which r²SCAN+rVV10 in our DFT code relaxed, mostly from a learned potential's proposal. Each element's binding energies are tied to one measured line, so the functionals' agreement on their size shows little, and it's their changes between members that test them. The runs have a frozen core, and on our test molecules r²SCAN's 2p shifts of Al, Si, P and S were on average 6 to 7% larger than all-electron PySCF's, by up to 0.6 eV, and some metals' were off by as large a share or more. A small shift whose initial- and final-state parts nearly cancel can be off by a larger one. A member with unlike atoms of an element gives the sort that its note names. Unless the quantity names an element, that atom can be of another element from one member to the next, as the one that binds comes first. Outside metals each face has its own zero, its vacuum level, so a change of binding energy between faces includes that of their potentials, and spectra wouldn't show it as it stands. Members can differ in their site and coverage, and their own records have the known errors."], "members": [{"member": "0", "note": "1s of C in CH3, bonded to 3 H, and to Ti of the surface; its sort is unchecked against measurements", "r²SCAN": 282.96, "RPBE": 282.95, "PBEsol": 282.95}, {"member": "1", "note": "1s of C in CH3, bonded to 3 H, and to Ti of the surface; its own record has a doubt; its sort is unchecked against measurements", "r²SCAN": 283.12, "RPBE": 283.1, "PBEsol": 283.1}], "agreement": {"margin": 0.1, "all methods": {"on_each_member's_sign": {"agree": 2, "disagree": 0}, "on_each_pair's_order": {"agree": 1, "disagree": 0}}, "RPBE against r²SCAN": {"on_each_member's_sign": {"agree": 2, "disagree": 0}, "on_each_pair's_order": {"agree": 1, "disagree": 0}, "mean_difference": -0.015, "mean_absolute_difference_as_percent_of_the_mean_size": 0.0, "mean_absolute_difference_in_changes_between_members_as_percent_of_their_mean_size": 6.2}, "PBEsol against r²SCAN": {"on_each_member's_sign": {"agree": 2, "disagree": 0}, "on_each_pair's_order": {"agree": 1, "disagree": 0}, "mean_difference": -0.015, "mean_absolute_difference_as_percent_of_the_mean_size": 0.0, "mean_absolute_difference_in_changes_between_members_as_percent_of_their_mean_size": 6.2}}}, {"quantity": "shift from the substrate's own line, of a surface atom that the species has changed, in eV", "methods_and_checks": ["Plane-wave PAW DFT in VASP 6.6.1, as the difference of total energies with and without a core hole, corrected on a surface for the hole's periodic images. Each functional takes the same structure, which r²SCAN+rVV10 in our DFT code relaxed, mostly from a learned potential's proposal. Each element's binding energies are tied to one measured line, so the functionals' agreement on their size shows little, and it's their changes between members that test them. The runs have a frozen core, and on our test molecules r²SCAN's 2p shifts of Al, Si, P and S were on average 6 to 7% larger than all-electron PySCF's, by up to 0.6 eV, and some metals' were off by as large a share or more. A small shift whose initial- and final-state parts nearly cancel can be off by a larger one. A member with unlike atoms of an element gives the sort that its note names. Unless the quantity names an element, that atom can be of another element from one member to the next, as the one that binds comes first. Outside metals each face has its own zero, its vacuum level, so a change of binding energy between faces includes that of their potentials, and spectra wouldn't show it as it stands. Members can differ in their site and coverage, and their own records have the known errors."], "members": [{"member": "0", "note": "2p3/2 of surface Ti bonded to 5 N, and to C of the species; its sort is unchecked against measurements", "r²SCAN": 0.3, "RPBE": 0.24, "PBEsol": 0.24}, {"member": "1", "note": "2p3/2 of surface Ti bonded to 5 N, and to C of the species; its own record has a doubt; its sort is unchecked against measurements", "r²SCAN": 0.44, "RPBE": 0.32, "PBEsol": 0.29}], "agreement": {"margin": 0.1, "all methods": {"on_each_member's_sign": {"agree": 2, "disagree": 0}, "on_each_pair's_order": {"agree": 0, "disagree": 0, "too_close_to_tell": 1}}, "RPBE against r²SCAN": {"on_each_member's_sign": {"agree": 2, "disagree": 0}, "on_each_pair's_order": {"agree": 0, "disagree": 0, "too_close_to_tell": 1}, "mean_difference": -0.09, "mean_absolute_difference_as_percent_of_the_mean_size": 24.3, "mean_absolute_difference_in_changes_between_members_as_percent_of_their_mean_size": 42.9}, "PBEsol against r²SCAN": {"on_each_member's_sign": {"agree": 2, "disagree": 0}, "on_each_pair's_order": {"agree": 0, "disagree": 0, "too_close_to_tell": 1}, "mean_difference": -0.105, "mean_absolute_difference_as_percent_of_the_mean_size": 28.4, "mean_absolute_difference_in_changes_between_members_as_percent_of_their_mean_size": 64.3}}}]}